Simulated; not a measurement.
{"series": "Responses to fields and strains: Fluorite oxides with 1 Y on cation sites and 1 H on anion sites, in a cell of 32 formula units, stress-free", "what_changes": "the host", "about": "These values are gathered from the members' own records, and the series may have further members that aren't given here. A pair of members is compared in the methods that have both. The methods disagree on it if two put it in opposite orders, each by more than any stated margin, and it's otherwise too close to tell if one is within that margin. Signs are counted likewise. A percentage is null where the mean size is within the margin. Agreement between methods doesn't show that they're right.", "quantities": [{"quantity": "the polar phase's mean static permittivity", "methods_and_checks": ["DFT, for one domain at 0 K, from structures that the learned potential PET-MAD proposed. Each functional has its own relaxations. Against measurements, the static permittivity of stress-free cells in r²SCAN+rVV10 had errors of −31 to +145% (8 values) in HfO2 and its alloys and −11 to +27% (6 values) in ZrO2 and its alloys."], "members": [{"member": "Hf0.5Zr0.5O2", "r²SCAN+rVV10": 22.9, "r²SCAN": 23.6, "PBEsol": 24.2, "LDA": 22.7, "HSE06": 22.7}, {"member": "HfO2", "r²SCAN+rVV10": 20.9, "r²SCAN": 21.5, "PBEsol": 22.2, "LDA": 21.0, "HSE06": 20.7}, {"member": "ZrO2", "r²SCAN+rVV10": 24.9, "r²SCAN": 25.7, "PBEsol": 26.2, "LDA": 24.4, "HSE06": 24.6}], "agreement": {"margin": 0.2, "all methods": {"on_each_member's_sign": {"agree": 3, "disagree": 0}, "on_each_pair's_order": {"agree": 3, "disagree": 0}}, "r²SCAN against r²SCAN+rVV10": {"on_each_member's_sign": {"agree": 3, "disagree": 0}, "on_each_pair's_order": {"agree": 3, "disagree": 0}, "mean_difference": 0.7, "mean_absolute_difference_as_percent_of_the_mean_size": 3.1, "mean_absolute_difference_in_changes_between_members_as_percent_of_their_mean_size": 5.0}, "PBEsol against r²SCAN+rVV10": {"on_each_member's_sign": {"agree": 3, "disagree": 0}, "on_each_pair's_order": {"agree": 3, "disagree": 0}, "mean_difference": 1.3, "mean_absolute_difference_as_percent_of_the_mean_size": 5.7, "mean_absolute_difference_in_changes_between_members_as_percent_of_their_mean_size": 0.0}, "LDA against r²SCAN+rVV10": {"on_each_member's_sign": {"agree": 3, "disagree": 0}, "on_each_pair's_order": {"agree": 3, "disagree": 0}, "mean_difference": -0.2, "mean_absolute_difference_as_percent_of_the_mean_size": 1.2, "mean_absolute_difference_in_changes_between_members_as_percent_of_their_mean_size": 15.0}, "HSE06 against r²SCAN+rVV10": {"on_each_member's_sign": {"agree": 3, "disagree": 0}, "on_each_pair's_order": {"agree": 3, "disagree": 0}, "mean_difference": -0.233, "mean_absolute_difference_as_percent_of_the_mean_size": 1.0, "mean_absolute_difference_in_changes_between_members_as_percent_of_their_mean_size": 2.5}}}, {"quantity": "the polar phase's e33, in C/m²", "methods_and_checks": ["DFT, for one domain at 0 K, from structures that the learned potential PET-MAD proposed. Each functional has its own relaxations. Signs are for an axis along the polarisation, as counted from the fluorite structure. This quantity wasn't checked against measurements in HfO2 or ZrO2."], "members": [{"member": "Hf0.5Zr0.5O2", "r²SCAN+rVV10": -1.49, "r²SCAN": -1.33, "PBEsol": -1.41, "LDA": -1.59, "HSE06": -1.29}, {"member": "HfO2", "r²SCAN+rVV10": -1.37, "r²SCAN": -1.24, "PBEsol": -1.31, "LDA": -1.44, "HSE06": -1.25}, {"member": "ZrO2", "r²SCAN+rVV10": -1.61, "r²SCAN": -1.42, "PBEsol": -1.51, "LDA": -1.73, "HSE06": -1.33}], "agreement": {"margin": 0.015, "all methods": {"on_each_member's_sign": {"agree": 3, "disagree": 0}, "on_each_pair's_order": {"agree": 3, "disagree": 0}}, "r²SCAN against r²SCAN+rVV10": {"on_each_member's_sign": {"agree": 3, "disagree": 0}, "on_each_pair's_order": {"agree": 3, "disagree": 0}, "mean_difference": 0.16, "mean_absolute_difference_as_percent_of_the_mean_size": 10.7, "mean_absolute_difference_in_changes_between_members_as_percent_of_their_mean_size": 25.0}, "PBEsol against r²SCAN+rVV10": {"on_each_member's_sign": {"agree": 3, "disagree": 0}, "on_each_pair's_order": {"agree": 3, "disagree": 0}, "mean_difference": 0.08, "mean_absolute_difference_as_percent_of_the_mean_size": 5.4, "mean_absolute_difference_in_changes_between_members_as_percent_of_their_mean_size": 16.7}, "LDA against r²SCAN+rVV10": {"on_each_member's_sign": {"agree": 3, "disagree": 0}, "on_each_pair's_order": {"agree": 3, "disagree": 0}, "mean_difference": -0.0967, "mean_absolute_difference_as_percent_of_the_mean_size": 6.5, "mean_absolute_difference_in_changes_between_members_as_percent_of_their_mean_size": 20.8}, "HSE06 against r²SCAN+rVV10": {"on_each_member's_sign": {"agree": 3, "disagree": 0}, "on_each_pair's_order": {"agree": 3, "disagree": 0}, "mean_difference": 0.2, "mean_absolute_difference_as_percent_of_the_mean_size": 13.4, "mean_absolute_difference_in_changes_between_members_as_percent_of_their_mean_size": 66.7}}}, {"quantity": "the polar phase's d33 with its plane clamped, in pm/V", "methods_and_checks": ["DFT, for one domain at 0 K, from structures that the learned potential PET-MAD proposed. Each functional has its own relaxations. Signs are for an axis along the polarisation, as counted from the fluorite structure. This quantity wasn't checked against measurements in HfO2 or ZrO2."], "members": [{"member": "Hf0.5Zr0.5O2", "r²SCAN+rVV10": -3.88, "r²SCAN": -3.44, "PBEsol": -3.8, "LDA": -4.16, "HSE06": -3.22}, {"member": "HfO2", "r²SCAN+rVV10": -3.42, "r²SCAN": -3.08, "PBEsol": -3.4, "LDA": -3.63, "HSE06": -3.05}, {"member": "ZrO2", "r²SCAN+rVV10": -4.34, "r²SCAN": -3.78, "PBEsol": -4.19, "LDA": -4.68, "HSE06": -3.4}], "agreement": {"margin": 0.05, "all methods": {"on_each_member's_sign": {"agree": 3, "disagree": 0}, "on_each_pair's_order": {"agree": 3, "disagree": 0}}, "r²SCAN against r²SCAN+rVV10": {"on_each_member's_sign": {"agree": 3, "disagree": 0}, "on_each_pair's_order": {"agree": 3, "disagree": 0}, "mean_difference": 0.447, "mean_absolute_difference_as_percent_of_the_mean_size": 11.5, "mean_absolute_difference_in_changes_between_members_as_percent_of_their_mean_size": 23.9}, "PBEsol against r²SCAN+rVV10": {"on_each_member's_sign": {"agree": 3, "disagree": 0}, "on_each_pair's_order": {"agree": 3, "disagree": 0}, "mean_difference": 0.0833, "mean_absolute_difference_as_percent_of_the_mean_size": 2.1, "mean_absolute_difference_in_changes_between_members_as_percent_of_their_mean_size": 14.1}, "LDA against r²SCAN+rVV10": {"on_each_member's_sign": {"agree": 3, "disagree": 0}, "on_each_pair's_order": {"agree": 3, "disagree": 0}, "mean_difference": -0.277, "mean_absolute_difference_as_percent_of_the_mean_size": 7.1, "mean_absolute_difference_in_changes_between_members_as_percent_of_their_mean_size": 14.1}, "HSE06 against r²SCAN+rVV10": {"on_each_member's_sign": {"agree": 3, "disagree": 0}, "on_each_pair's_order": {"agree": 3, "disagree": 0}, "mean_difference": 0.657, "mean_absolute_difference_as_percent_of_the_mean_size": 16.9, "mean_absolute_difference_in_changes_between_members_as_percent_of_their_mean_size": 62.0}}}, {"quantity": "the tetragonal phase's mean static permittivity", "methods_and_checks": ["DFT, for one domain at 0 K, from structures that the learned potential PET-MAD proposed. Each functional has its own relaxations. Against measurements, the static permittivity of stress-free cells in r²SCAN+rVV10 had errors of −31 to +145% (8 values) in HfO2 and its alloys and −11 to +27% (6 values) in ZrO2 and its alloys."], "members": [{"member": "Hf0.5Zr0.5O2", "r²SCAN+rVV10": 60.1, "r²SCAN": 81.4, "PBEsol": 63.5, "LDA": 45.6, "HSE06": 64.7}, {"member": "HfO2", "note": "In HSE06 the tetragonal cell has distorted with the cell's own period, and only 48% of the Hf and Zr that could have eight bonds keep them. That can halve its permittivity. The other methods are in a less distorted form.", "r²SCAN+rVV10": 89.8, "PBEsol": 97.3, "LDA": 57.0, "HSE06": 35.4}, {"member": "ZrO2", "r²SCAN+rVV10": 47.6, "r²SCAN": 55.6, "PBEsol": 50.4, "LDA": 39.4, "HSE06": 51.6}], "agreement": {"margin": 0.5, "all methods": {"on_each_member's_sign": {"agree": 3, "disagree": 0}, "on_each_pair's_order": {"agree": 1, "disagree": 2}}, "PBEsol against r²SCAN+rVV10": {"on_each_member's_sign": {"agree": 3, "disagree": 0}, "on_each_pair's_order": {"agree": 3, "disagree": 0}, "mean_difference": 4.57, "mean_absolute_difference_as_percent_of_the_mean_size": 6.9, "mean_absolute_difference_in_changes_between_members_as_percent_of_their_mean_size": 11.1}, "LDA against r²SCAN+rVV10": {"on_each_member's_sign": {"agree": 3, "disagree": 0}, "on_each_pair's_order": {"agree": 3, "disagree": 0}, "mean_difference": -18.5, "mean_absolute_difference_as_percent_of_the_mean_size": 28.1, "mean_absolute_difference_in_changes_between_members_as_percent_of_their_mean_size": 58.3}, "HSE06 against r²SCAN+rVV10": {"on_each_member's_sign": {"agree": 3, "disagree": 0}, "on_each_pair's_order": {"agree": 1, "disagree": 2}, "mean_difference": -15.3, "mean_absolute_difference_as_percent_of_the_mean_size": 31.9, "mean_absolute_difference_in_changes_between_members_as_percent_of_their_mean_size": 139.8}, "r²SCAN against r²SCAN+rVV10": {"on_each_member's_sign": {"agree": 2, "disagree": 0}, "on_each_pair's_order": {"agree": 1, "disagree": 0}, "mean_difference": 14.7, "mean_absolute_difference_as_percent_of_the_mean_size": 27.2, "mean_absolute_difference_in_changes_between_members_as_percent_of_their_mean_size": 106.4}}}, {"quantity": "the monoclinic phase's mean static permittivity", "methods_and_checks": ["DFT, for one domain at 0 K, from structures that the learned potential PET-MAD proposed. Each functional has its own relaxations. Against measurements, the static permittivity of stress-free cells in r²SCAN+rVV10 had errors of −31 to +145% (8 values) in HfO2 and its alloys and −11 to +27% (6 values) in ZrO2 and its alloys."], "members": [{"member": "Hf0.5Zr0.5O2", "r²SCAN+rVV10": 18.3, "r²SCAN": 18.6, "PBEsol": 19.2, "LDA": 18.2, "HSE06": 17.9}, {"member": "HfO2", "r²SCAN+rVV10": 17.1, "r²SCAN": 17.4, "PBEsol": 18.0, "LDA": 17.2, "HSE06": 16.8}, {"member": "ZrO2", "r²SCAN+rVV10": 19.4, "r²SCAN": 19.8, "PBEsol": 20.3, "LDA": 19.1, "HSE06": 19.0}], "agreement": {"margin": 0.2, "all methods": {"on_each_member's_sign": {"agree": 3, "disagree": 0}, "on_each_pair's_order": {"agree": 3, "disagree": 0}}, "r²SCAN against r²SCAN+rVV10": {"on_each_member's_sign": {"agree": 3, "disagree": 0}, "on_each_pair's_order": {"agree": 3, "disagree": 0}, "mean_difference": 0.333, "mean_absolute_difference_as_percent_of_the_mean_size": 1.8, "mean_absolute_difference_in_changes_between_members_as_percent_of_their_mean_size": 4.3}, "PBEsol against r²SCAN+rVV10": {"on_each_member's_sign": {"agree": 3, "disagree": 0}, "on_each_pair's_order": {"agree": 3, "disagree": 0}, "mean_difference": 0.9, "mean_absolute_difference_as_percent_of_the_mean_size": 4.9, "mean_absolute_difference_in_changes_between_members_as_percent_of_their_mean_size": 0.0}, "LDA against r²SCAN+rVV10": {"on_each_member's_sign": {"agree": 3, "disagree": 0}, "on_each_pair's_order": {"agree": 3, "disagree": 0}, "mean_difference": -0.1, "mean_absolute_difference_as_percent_of_the_mean_size": 0.9, "mean_absolute_difference_in_changes_between_members_as_percent_of_their_mean_size": 17.4}, "HSE06 against r²SCAN+rVV10": {"on_each_member's_sign": {"agree": 3, "disagree": 0}, "on_each_pair's_order": {"agree": 3, "disagree": 0}, "mean_difference": -0.367, "mean_absolute_difference_as_percent_of_the_mean_size": 2.0, "mean_absolute_difference_in_changes_between_members_as_percent_of_their_mean_size": 4.3}}}]}